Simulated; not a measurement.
{"formula": "BiMgF5", "space_group": "Immm", "property": "Bader charges", "method": {"name": "r²SCAN, with Bader's analysis of the density", "program": "our DFT code", "known_error": "In our tests on over 100 crystals, our DFT code's and VASP's mean charges of an element differed by 0.01 e in the median, and by about 0.3 e at most, in perchlorates, where our DFT code's match a calculation with all the electrons."}, "notes": ["Sites are numbered by element in the order of the structure's list, and are given only where an element's atoms differ by 0.05 e or more.", "A Bader charge is not an oxidation state: in a salt it's usually smaller, and in an alloy it also counts how the atoms share the space.", "Our own script averages the atoms' charges, and gives any maximum of the density on a bond between two like atoms of a non-metal or metalloid to those atoms.", "The values leave out spin–orbit coupling.", "The remaining notes are on the crystal's structure and ground state.", "Without spin–orbit coupling, the gap in r²SCAN of a compound of Pb, Bi or Po can be far wider than the real one, as it is in PbTe and Bi₂Te₃.", "With spin–orbit coupling a gap in r²SCAN is usually too narrow, so it needn't be nearer the real one than the gap without."], "values": {"mean_charges_e": {"Bi": 2.3, "Mg": 1.8, "F": -0.82}, "charges_of_unlike_sites_e": {"F1": -0.88, "F2": -0.8, "F3": -0.81}, "mean_basin_volumes_Å3": {"Bi": 18.2, "Mg": 4.4, "F": 16.8}}, "structure": {"cell": {"a": 3.901, "b": 6.615, "c": 8.331}, "sites": [["Bi", "2a", 0, 0, 0], ["Mg", "2c", 0.5, 0.5, 0], ["F", "2d", 0.5, 0, 0.5], ["F", "4h", 0, 0.3028, 0.5], ["F", "4i", 0, 0, 0.2627]], "relaxed_in": "r²SCAN", "starting_structure": "a calculated one from the Alexandria database"}, "ground_state": {"method": "r²SCAN", "program": "our DFT code", "energy_above_hull_meV_per_atom": 123, "magnetic_order": "none"}, "notes_on_the_results": {"notes": ["The remaining notes are on the crystal's structure and ground state.", "Another structure of this formula, one from the Materials Project in space group C2/c, lies 62 meV per atom below the crystal."]}, "run_times": {"this_property": ["Our DFT code, r²SCAN single point with Bader charges (7 atoms, 360 k-points): 12 s on 4 vCPUs (Intel Xeon)."]}}